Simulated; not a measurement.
{"formula": "Na3CeI4Br2", "space_group": "C2", "property": "orbital make-up of the electronic states", "method": {"name": "r²SCAN+U (U = 1 eV on Ce), with Löwdin's projections of the states", "program": "dft", "known_error": "We haven't tested it with a U on an f shell, and without a U another choice of orbitals often changes a share by 10 to 60% of itself, and typically moves a centre by 0.1 eV, or by 0.3 for an early metal's d and 0.7 for a metal's p."}, "notes": ["The DFT code projects the states on free atoms' orbitals, made orthogonal by Löwdin's method, and our own script averages over energy, so counts and shares are approximate.", "A shell's centre is the mean energy of the middle 80% of its filled states, over all its element's atoms, and its marks are the means around their 10% and 90% points. Its count includes its share of the bonds, so a formally empty shell has one too.", "Energies are from the valence-band top, and states are counted down to −12 eV, or −17 for Ce 5d, I 5p and Br 4p. A shell may have gaps between its marks, so its centre is a mean and needn't be a level. Weight in a distant band can pull a mark far out, and the centre too.", "The U lowers the filled states of the shell that it acts on and raises the empty ones, so these figures depend on its size.", "The shares of the highest filled and the lowest empty state are means over any states that are degenerate with them. Those within 0.3 eV can differ, since a flatter band nearby can outweigh that state.", "The rest of the states lies in shells that aren't named, such as most elements' outer s, or in no orbital, as between the atoms. Most metals' empty p shells aren't projected on, so their neighbours' counts and shares take in part of that weight.", "The d shell of Ce is wide enough to take in part of the neighbours' states, so its weight in the filled states can be too high.", "These states are calculated without spin–orbit coupling, which would split Br 4p, Ce 4f and I 5p.", "The remaining notes are on the crystal's structure and ground state.", "In our tests on UO₂, CeO₂ and CeF₃, the gap in r²SCAN+U was about 1 to 3 eV too narrow (against the measured gaps in Chen and Kaltsoyannis, J. Phys. Chem. C 126, 11426, 2022; Lukens et al., Chemical Science, 2023; and Itoh et al., Journal of Luminescence, 2009).", "r²SCAN+U can choose the wrong magnetic order, or give one to a crystal that really has none."], "caution": "The crystal's structure or ground state is in some doubt; see the notes after the results.", "structure": {"cell": {"a": 7.823, "b": 13.281, "c": 7.824, "beta": 111.05}, "sites": [["Na", "2a", 0, 0, 0], ["Na", "2a", 0, 0.3378, 0], ["Na", "2b", 0, 0.8568, 0.5], ["Ce", "2a", 0, 0.6583, 0], ["I", "4c", 0.2391, 0.6697, 0.7504], ["I", "4c", 0.248, 0.8285, 0.2542], ["Br", "4c", 0.2465, 0.4995, 0.213]], "relaxed_in": "r²SCAN+U (U = 1 eV on Ce)", "starting_structure": "a calculated one, made by putting other elements into a structure from the Materials Project or the Crystallography Open Database and relaxing it with the learned potential PET-OMat"}, "values": {"filled_shells": {"Ce 5d": {"electrons_per_atom": 1.7, "centre_eV": null, "lower_mark_eV": null, "upper_mark_eV": -1.3}, "Ce 4f": {"electrons_per_atom": 1.2, "centre_eV": -0.08, "lower_mark_eV": -1.2, "upper_mark_eV": 0.0}, "I 5p": {"electrons_per_atom": 5.5, "centre_eV": -1.45, "lower_mark_eV": -2.4, "upper_mark_eV": -0.8}, "Br 4p": {"electrons_per_atom": 5.6, "centre_eV": -2.31, "lower_mark_eV": -2.9, "upper_mark_eV": -1.4}}, "shares_within_0.3_eV_of_the_valence_band_top_percent": {"Ce 4f": 100}, "shares_within_0.3_eV_of_the_conduction_band_bottom_percent": {"Ce 4f": 96, "I 5p": 2, "Br 4p": 1, "the rest": 1}, "shares_of_the_highest_filled_state_percent": {"Ce 4f": 100}, "shares_of_the_lowest_empty_state_percent": {"Ce 4f": 96, "I 5p": 2, "Br 4p": 1, "the rest": 1}, "other_spins_edge_below_the_valence_band_top_eV": 0.55, "other_spins_edge_above_the_conduction_band_bottom_eV": 0.87, "top_and_bottom_have_opposite_spins": false}, "ground_state": {"method": "r²SCAN+U", "program": "dft", "energy_above_hull_meV_per_atom": 16, "magnetic_order": "ferromagnetic", "kind_of_order_is_decided_in_this_method": false}, "notes_on_the_results": {"notes": ["Part of Ce 5d lies far down, among the s bands, which pull its lower mark down to −10.9 eV, and can pull its centre too, which comes out at −2.94 eV, so neither is given as a value.", "The remaining notes are on the crystal's structure and ground state.", "The magnetic order is undecided, since the lowest states are too close to rank with confidence. The spins lie 7.7 Å or more apart and hardly couple, so they would be paramagnetic at all but the lowest temperatures.", "The electrons with a U may settle in several states, and this is the lowest that a search found in this cell."]}, "run_times": {"this_property": ["r²SCAN+U single point with density of states (10 atoms, 4×4×4 k-mesh, 648-point k-mesh for the density of states, spin-polarised): 2.5 min on 16 vCPUs (Intel Xeon)."]}}